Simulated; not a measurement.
{"kind": "the pinning of a ferroelectric domain wall by a point defect", "material": "GaN", "phase": "wurtzite (P6₃mc), whose non-polar parent has flat hexagonal layers. That phase is assumed, and needn't be the stable one, nor switch in practice", "condition": "on its own relaxed lattice", "wall": "180° wall on (21-30), an IDB* with a kink every 2½ cells, whose step moves those kinks", "defect": "O in place of N, with a charge of +1", "site": "at (0.667, 0.333, 0) of the non-polar parent's cell", "method": "Plane-wave PAW DFT at 0 K, with no applied field and no zero-point energy, in our DFT code, whose builds are named with the runs below. The main method is r²SCAN+rVV10, on whose forces the structures were relaxed. The periodic cell has 216 sites and two walls, and is 28 Å long. Its vectors are held at the clean cell's, midway through a step. The defect repeats every 8.4 Å along the wall, one to 87 Å², and every energy is for that area. A uniform background balances its charge, with no correction. Its images make a charged sheet, whose field can attract a wall that is more polarisable than a domain. One wall was put at 8 places, 1.0 Å apart. At each, the defect began on its own site, wherever the switching had carried that, and its diffusion wasn't searched. Deep in a domain the defect lies 8.7 Å or more from either wall. Each time DFT relaxed it, the learned potential PET-MAD then relaxed 11 shaken copies, and DFT tried the lowest other forms that it found, and those from the wall's other places, if any. A wall's stated distance leaves out any slide or lean of under a fifth of a step. At its lowest place, the host's moves and any empty site count from a clean cell whose wall lies only about there, which can shift them by 0.1 Å or more. A climbing elastic band joins each place to the next. It began on the clean wall's path, and on another too where PET-MAD found a lower one from other orders of the moving rows. The values in r²SCAN, PBEsol, LDA and HSE06 are single points on the main method's structures, stretched to each one's own lattice, which tend to agree better than separate relaxations would. Our DFT code's energies are on a shifted 2×2×1 k-mesh, at a cutoff of 540 eV (510 in HSE06). Its search for lower electronic states was on for each of those points, which were closed shells, without spin.", "numerical_checks": "For 55 cases in AlN, GaN and ZnO, a cell of 1.5 or 2 times the area, with longer columns, changed 54 bindings by 0.012 eV on average (7% of their mean size, and 0.15 eV at most, though some under 0.04 eV rose by half or more), and one by 0.22 eV, or 46% (GaN's N vacancy with a charge of +3, which took another form in the wider cell). But the barrier through the defect, less the clean wall's, fell in 46 of the 47 that have one, on average by about 100% of its mean size, and in nine enough to change its sign. For three defects in PbTiO₃, at 2.25 times the area, those two changes were 27% and 87%. For six at HfO₂'s Pbca wall, at twice the area, they were 7% and 104%, and for a charged vacancy the second changed sign. At another of HfO₂'s (010) walls three bindings fell by 8 to 38%, most for a charged vacancy that had held the wall partway through a step. So barriers, and such bindings, hold only for the cell that is named. Other walls of fluorites, and the niobates, hadn't been compared so. In 16 cases VASP's bindings on the same structures differed by 4% on average. Three times as many shaken copies changed none of 15 defects in AlN, HfO₂ and PbTiO₃ by over 1 meV, but shakes can miss a lower form altogether. Only fluorites can have had such starts, and the method says if they did. ", "series": ["The 180° wall on (21-30), an IDB* with a kink every 2½ cells, whose step moves those kinks, in GaN, on its own relaxed lattice, with a defect at (0.667, 0.333, 0) of the non-polar parent's cell, in a supercell of 216 sites, changing the defect"], "lab_check": "No measured barrier or binding energy was found, nor any directly measured wall energy, so those are unchecked. The main method met five of six marks on walls' structure and gap, which were set beforehand. At GaN's (10-10) wall one domain's Ga layers lie 7.5 pm along c from the other's N layers, against a measured 8 ± 1 (7% less), and the wall expands by 4.7 pm, against 0 ± 4, which is the miss (1.7% of the planes' spacing; Labat et al., doi:10.1021/acsnano.5b03857). That plane is lower than (11-20), as is seen. The gap there is unchanged within 0.4%, where luminescence suggests a fall of 0.55% (arXiv:1607.04036). That met its mark only barely, so small changes of a gap shouldn't be trusted. In GaN with 31% Sc, the steps between facing columns are 2% larger for the metals, and 15% smaller for N, than those imaged in a film that its authors modelled at that share (arXiv:2312.08645).", "frame": "The wall lies in the xy plane, with the domain A above it and B below, and a step moves it upwards, so that B grows. From the non-polar parent, A's cations are shifted against its anions towards +x, and B's towards −x, and at a 90° wall both towards +z as well. A row is a line of atoms along x.", "meanings": "The binding energy is how far the lowest of the wall's places lies below the defect deep in the domain that it prefers. It's about zero or negative for a defect that repels the wall. The highest climb is the largest rise from any place to a later one as the wall passes, where steps beyond those calculated are taken to have the clean barrier.", "binding_energy_eV": {"r²SCAN+rVV10": 0.198, "r²SCAN": 0.195, "PBEsol": 0.19, "LDA": 0.197, "HSE06": 0.198}, "energy_deep_in_B_less_that_deep_in_A_eV": {"r²SCAN+rVV10": 0.0, "r²SCAN": 0.0, "PBEsol": 0.0, "LDA": 0.0, "HSE06": 0.0}, "clean_wall's_barrier_eV": {"r²SCAN+rVV10": 1.138, "r²SCAN": 1.135, "PBEsol": 1.095, "LDA": 1.146, "HSE06": 1.137}, "barrier_of_the_step_through_the_defect_upwards_and_downwards_eV": {"r²SCAN+rVV10": [0.965, 0.966], "r²SCAN": [0.967, 0.969], "PBEsol": [0.925, 0.926], "LDA": [0.969, 0.97], "HSE06": [0.975, 0.977]}, "highest_climb_to_pass_the_defect_upwards_and_downwards_eV": {"r²SCAN+rVV10": [1.336, 1.368], "r²SCAN": [1.33, 1.363], "PBEsol": [1.285, 1.314], "LDA": [1.343, 1.372], "HSE06": [1.335, 1.372]}, "agreement": "The methods agree on the sign of the defect's binding energy to the wall, and span 4% of the largest value. The methods agree on the sign of the barrier of the step through the defect, as the mean of its two directions, less the clean wall's, and span 9% of the largest value. The methods agree on the sign of the highest climb to pass the defect, in the harder direction, less the clean wall's barrier, and span 7% of the largest value.", "as_the_wall_passes": {"states": ["defect deep in A", "wall 3.8 Å below the defect", "top of band 1", "wall 2.8 Å below the defect", "top of band 2", "wall 1.7 Å below the defect", "top of band 3", "wall 0.7 Å below the defect", "top of band 4", "wall 0.3 Å above the defect", "top of band 5", "wall 1.4 Å above the defect", "top of band 6", "wall 2.4 Å above the defect", "top of band 7", "wall 3.5 Å above the defect", "defect deep in B"], "energies_eV": {"r²SCAN+rVV10": [0.0, -0.007, 1.149, 0.046, 1.17, 0.051, 1.052, -0.169, 0.796, -0.17, 0.943, -0.198, 1.016, 0.024, 1.121, -0.034, 0.0], "r²SCAN": [0.0, -0.007, 1.145, 0.047, 1.167, 0.052, 1.053, -0.166, 0.801, -0.168, 0.941, -0.195, 1.017, 0.024, 1.117, -0.034, 0.0], "PBEsol": [0.0, -0.006, 1.106, 0.042, 1.125, 0.046, 1.003, -0.164, 0.761, -0.166, 0.906, -0.19, 0.969, 0.022, 1.079, -0.031, 0.0], "LDA": [0.0, -0.007, 1.155, 0.043, 1.174, 0.047, 1.048, -0.17, 0.798, -0.172, 0.951, -0.197, 1.014, 0.022, 1.128, -0.032, 0.0], "HSE06": [0.0, -0.006, 1.15, 0.048, 1.174, 0.055, 1.063, -0.168, 0.807, -0.17, 0.941, -0.198, 1.025, 0.026, 1.12, -0.034, 0.0]}}, "in_r²SCAN+rVV10": {"clean_wall_energy_mJ_per_m2": 390, "single_domain": {"lattice_Å": {"a": 3.177, "c": 5.174}, "change_of_polarisation_as_the_wall_passes_by_Berry_phases_µC_per_cm2": 268.4}, "deep_in_A": {"O in place of N": {"distances_to_the_nearest_counter_ions_Å": [2.02, 2.02, 2.03, 2.03, 3.24], "Bader_charge": -1.35}, "furthest_move_of_a_host_atom": "Ga, by 0.09 Å"}, "deep_in_B": {"O in place of N": {"distances_to_the_nearest_counter_ions_Å": [2.02, 2.02, 2.03, 2.04, 3.24], "Bader_charge": -1.35}, "furthest_move_of_a_host_atom": "Ga, by 0.09 Å"}, "at_the_lowest_of_the_wall's_places": {"O in place of N": {"distances_to_the_nearest_counter_ions_Å": [1.98, 1.99, 2.03, 2.09, 3.22], "Bader_charge": -1.36}, "furthest_move_of_a_host_atom": "Ga, by 0.11 Å"}}, "from_the_last_filled_level_to_the_first_empty_one_on_the_k-mesh_deep_in_A_deep_in_B_and_at_the_lowest_place_eV": {"about": "The charged sheet bends the bands across this cell, which can narrow these by 1 eV or more, and in a squat cell its images can widen them. So they're neither the crystal's gap nor a lone defect's level.", "r²SCAN+rVV10": [3.01, 3.01, 3.02], "HSE06": [3.82, 3.82, 3.84], "with_the_walls_and_no_defect": {"r²SCAN+rVV10": 3.39, "HSE06": 4.23}}, "structure_in_r²SCAN+rVV10": {"about": "The atoms within 3.9 Å of the defect at the lowest of the wall's places, in Å from it.", "atoms": ["O 0.000 0.000 0.000", "Ga -0.649 -1.844 -0.318", "Ga -0.647 1.253 -1.403", "Ga 0.095 0.645 1.918", "Ga 2.091 0.005 0.014", "N 2.027 0.602 1.823", "N 0.015 0.602 -3.072", "N -2.561 -1.779 -0.308", "N 0.014 -2.383 -2.035", "N -2.563 1.210 -1.344", "N 0.009 -2.977 1.056", "N 0.019 3.000 -0.996", "N 2.590 1.216 -1.353", "N 2.593 -1.792 -0.309", "Ga -3.215 0.001 0.001", "N -0.544 2.394 2.179", "N -0.564 -0.593 3.194", "N -3.129 0.610 1.836", "Ga -0.632 -1.196 -3.443", "Ga 1.965 -2.397 -2.060", "Ga 1.965 0.605 -3.102", "Ga 1.964 3.018 -1.002", "Ga 1.988 -3.010 1.062", "Ga 0.070 -2.385 2.915", "Ga -0.613 3.651 0.707"]}, "run_times": ["r²SCAN+rVV10 relaxation of the unit cell in our DFT code, with starts or steps proposed by the learned potential PET-MAD, and its Berry phases (4 atoms): 25 s on 8 vCPUs (AMD EPYC).", "r²SCAN+rVV10 relaxations and elastic bands of a clean wall in our DFT code, with starts or steps proposed by the learned potential PET-MAD (108 atoms): 1,706 s on 8 vCPUs (AMD EPYC).", "r²SCAN+rVV10 single points in our DFT code, with a search for lower electronic states (108 atoms): 219 s on 8 vCPUs (AMD EPYC).", "r²SCAN+rVV10 relaxations and elastic bands of the clean wall in the defect's cell, in our DFT code, with starts or steps proposed by the learned potential PET-MAD (216 atoms): 3,558 s on 32 vCPUs (AMD EPYC).", "r²SCAN+rVV10 relaxations of the defect with the wall at one place, in our DFT code, with starts or steps proposed by the learned potential PET-MAD, 10 runs (216 atoms): 162 to 253 s each on 16 vCPUs (AMD EPYC, Intel Xeon).", "r²SCAN+rVV10 relaxations in our DFT code, where the defect's forms at the wall's places differed, from each other's: 10 s on 16 vCPUs (AMD EPYC).", "r²SCAN+rVV10 elastic bands of one step of the wall, in our DFT code, with starts or steps proposed by the learned potential PET-MAD, 7 runs (216 atoms): 1,190 to 2,386 s each on 16 vCPUs (AMD EPYC).", "r²SCAN+rVV10 single points in our DFT code, with a search for lower electronic states, 2 runs (216 atoms): 608 to 945 s each on 16 vCPUs (AMD EPYC).", "r²SCAN relaxation of the unit cell in our DFT code, with starts or steps proposed by the learned potential PET-MAD, and its Berry phases (4 atoms): 25 s on 8 vCPUs (AMD EPYC).", "r²SCAN single points in our DFT code, with a search for lower electronic states, 2 runs (216 atoms): 405 to 754 s each on 16 vCPUs (AMD EPYC).", "PBEsol relaxation of the unit cell in our DFT code, with starts or steps proposed by the learned potential PET-MAD, and its Berry phases (4 atoms): 22 s on 8 vCPUs (AMD EPYC).", "PBEsol single points in our DFT code, with a search for lower electronic states, 2 runs (216 atoms): 394 to 854 s each on 16 vCPUs (AMD EPYC).", "LDA relaxation of the unit cell in our DFT code, with starts or steps proposed by the learned potential PET-MAD, and its Berry phases (4 atoms): 28 s on 8 vCPUs (AMD EPYC).", "LDA single points in our DFT code, with a search for lower electronic states, 2 runs (216 atoms): 319 to 845 s each on 16 vCPUs (AMD EPYC).", "HSE06 relaxation of the unit cell in our DFT code, with starts or steps proposed by the learned potential PET-MAD (4 atoms): 28 s on 8 vCPUs (AMD EPYC).", "HSE06 single points in our DFT code, with a search for lower electronic states, 2 runs (216 atoms): 190 to 354 s each on one H200."]}